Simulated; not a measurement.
{"material": "amorphous Si₇₂B₂₈ oxide", "family": "silicate glasses and oxynitrides", "design": {"base": "Si", "second": "B", "second_percent": 28, "third": null, "third_percent": 0, "fourth": null, "fourth_percent": 0, "nitrogen": 0}, "nominal_atomic_percent": {"B": 9.79, "O": 65.03, "Si": 25.17}, "method": "One cell of this glass, which learned potentials quenched from the melt and DFT then relaxed. One cell's values scatter about the glass's. Springs kept the hot anions from pairing. So fast a quench leaves more disorder than a real glass has, and the composition may really crystallise or unmix. VASP then calculated the cells in r²SCAN+rVV10 at one k-point, without spin. A learned potential proposes how the ions follow a strain or a field, and directions in which it slides are pinned. That can leave one cell's modulus a fifth too high. The moduli are Voigt's averages, an upper bound. Neighbours are counted within 1.32 times the cation's usual distance to its three nearest anions, and their means are over the cations. The mean bond length averages each kind of bond's median. The formation energy is from the elements' crystals and molecules, with no correction. The electrons' responses are plain r²SCAN's. The spectrum is of independent electrons on a finer mesh, with the empty bands raised by HSE06's shift. Tauc's line is fitted where α is 30,000 to 200,000 per cm, and no gap is given where it ends well below the cells' lowest transitions. The index is at 633 nm, from ε∞ in a finite field, with that spectrum's dispersion.", "check_against_measurements": {"summary": "Against measurements on dense films and bulk glasses of oxides and oxynitrides, this method's mean error, and its root-mean-square error in a change, were: density 1% low and 5% (45 cases); Young's modulus 18% low and 21% (29 cases); index 1% high and 3% (34 cases); dielectric constant κ 3% low and 37% (76 cases); Tauc gap 13% low and 23% (31 cases, and 1 with no value). Over amorphous materials of all sorts, they were 1% high and 2% for 50 bond lengths, and 1% high and 13% for 53 coordination numbers. No formation energy or thermal conductivity was compared.", "properties": {"density": {"bar": "met", "least_change_taken_as_resolved": "12%"}, "Young's modulus": {"bar": "missed, with an error in a change of 21% (23% among films), against a bar of 11% and 64% for predicting no change", "least_change_taken_as_resolved": "26%"}, "refractive index": {"bar": "missed, with an error in a change of 4.1% among films, against a bar of 3.5% and 19% for predicting no change", "least_change_taken_as_resolved": "7%"}, "dielectric constant κ": {"bar": "missed, with an error in a change of 37% (45% among films), against a bar of 15% and 90% for predicting no change", "least_change_taken_as_resolved": "57%"}, "Tauc gap": {"bar": "missed, with an error in a change of 23%, against a bar of 9% and 39% for predicting no change", "least_change_taken_as_resolved": "26%"}, "mean bond length": {"bar": "missed, with an error in a change of 2.7% among films, against a bar of 2% and 22% for predicting no change", "least_change_taken_as_resolved": "4%"}, "mean coordination number": {"bar": "missed, with an error in a change of 13% (15% among films), against a bar of 10% and 69% for predicting no change", "least_change_taken_as_resolved": "17%"}}}, "atoms_in_the_cell": {"B": 10, "O": 65, "Si": 25}, "density_g_per_cm3": 1.983, "youngs_modulus_gpa": 51.938, "mean_coordination": 3.714, "mean_bond_length_angstrom": 1.559, "formation_energy_ev_per_atom": -2.879, "bulk_modulus_gpa": 33.0, "shear_modulus_gpa": 20.982, "failures": [], "structure_from_the_learned_potential": {"cubic_cell_side_angstrom": 11.575, "positions_angstrom": {"B": [[11.348, 2.78, 7.854], [0.491, 5.903, 0.12], [9.778, 1.999, 0.491], [2.505, 9.675, 11.331], [0.026, 3.481, 0.281], [2.635, 10.989, 6.843], [0.072, 0.901, 9.352], [1.294, 6.747, 9.467], [8.158, 2.389, 10.221], [1.329, 3.277, 9.631]], "O": [[6.679, 8.054, 0.016], [7.13, 11.005, 8.096], [2.627, 3.189, 9.953], [2.496, 7.094, 8.934], [9.335, 7.476, 7.697], [9.36, 9.534, 4.143], [6.083, 10.688, 10.486], [4.707, 0.032, 3.573], [1.603, 9.067, 0.581], [10.917, 1.617, 8.439], [5.926, 9.631, 2.09], [10.867, 9.141, 1.968], [10.674, 10.096, 8.355], [8.274, 11.385, 5.799], [11.025, 0.147, 10.305], [1.431, 0.892, 9.205], [9.367, 2.425, 10.84], [1.417, 10.467, 7.111], [7.053, 3.435, 0.96], [5.694, 11.141, 5.93], [9.041, 1.102, 1.208], [7.527, 3.595, 10.001], [10.815, 9.176, 10.894], [3.794, 9.892, 0.168], [3.828, 0.512, 10.369], [3.407, 11.287, 7.94], [0.86, 3.47, 8.347], [5.24, 6.312, 4.834], [11.533, 7.024, 0.651], [6.752, 1.79, 6.865], [5.24, 0.346, 1.066], [7.519, 1.244, 9.894], [5.076, 3.167, 10.778], [4.516, 1.898, 5.58], [8.035, 2.553, 3.209], [10.823, 10.925, 5.809], [4.271, 6.55, 7.159], [11.479, 8.437, 6.548], [0.251, 4.728, 0.773], [2.114, 10.113, 10.083], [6.291, 4.575, 3.184], [4.57, 2.595, 8.181], [11.199, 5.839, 6.755], [8.83, 4.97, 7.515], [3.072, 11.228, 5.582], [0.121, 7.177, 8.929], [7.635, 6.648, 9.452], [6.846, 6.541, 6.974], [9.68, 4.834, 4.916], [9.674, 0.54, 3.73], [10.109, 7.077, 3.414], [8.783, 4.932, 2.437], [4.225, 5.007, 9.174], [6.013, 7.085, 2.373], [5.597, 4.236, 6.439], [1.281, 5.926, 10.571], [6.147, 5.544, 11.254], [5.077, 7.387, 9.613], [0.405, 3.086, 10.616], [8.308, 8.439, 2.004], [10.876, 2.597, 1.041], [8.689, 10.421, 10.113], [10.656, 3.237, 6.776], [7.251, 0.111, 2.844], [7.751, 6.486, 4.256]], "Si": [[7.366, 11.231, 9.668], [5.366, 2.66, 6.758], [11.473, 10.002, 6.946], [4.134, 3.439, 9.491], [5.5, 5.867, 6.365], [10.073, 4.707, 6.478], [9.659, 8.559, 2.89], [6.986, 0.174, 6.681], [7.539, 3.869, 2.433], [5.774, 11.207, 2.424], [2.692, 11.476, 9.389], [4.494, 0.315, 5.149], [0.031, 8.64, 0.614], [8.137, 6.397, 7.93], [4.768, 11.145, 11.308], [6.291, 6.136, 3.637], [9.15, 5.826, 3.756], [6.43, 3.969, 11.142], [6.394, 6.936, 10.464], [10.938, 7.249, 7.491], [3.998, 6.532, 8.749], [6.743, 8.322, 1.617], [8.526, 1.088, 2.741], [10.285, 10.326, 9.911], [9.518, 10.975, 4.867]]}}, "structure_relaxed_by_dft": {"cubic_cell_side_angstrom": 11.571, "positions_angstrom": {"B": [[11.335, 2.781, 7.853], [0.463, 5.883, 0.119], [9.765, 1.968, 0.482], [2.51, 9.678, 11.333], [0.009, 3.46, 0.296], [2.632, 10.993, 6.844], [0.07, 0.9, 9.357], [1.281, 6.724, 9.462], [8.151, 2.381, 10.205], [1.327, 3.279, 9.643]], "O": [[6.69, 8.063, 0.018], [7.135, 10.994, 8.086], [2.63, 3.196, 9.944], [2.499, 7.077, 8.965], [9.331, 7.483, 7.671], [9.366, 9.531, 4.155], [6.076, 10.679, 10.479], [4.698, 0.035, 3.569], [1.601, 9.072, 0.579], [10.916, 1.607, 8.431], [5.925, 9.636, 2.088], [10.865, 9.146, 1.969], [10.669, 10.088, 8.357], [8.271, 11.391, 5.784], [11.015, 0.146, 10.309], [1.432, 0.9, 9.224], [9.359, 2.412, 10.828], [1.413, 10.478, 7.126], [7.076, 3.431, 0.947], [5.689, 11.141, 5.925], [9.015, 1.073, 1.192], [7.524, 3.594, 9.983], [10.81, 9.168, 10.892], [3.799, 9.902, 0.181], [3.827, 0.525, 10.376], [3.408, 11.298, 7.94], [0.835, 3.482, 8.366], [5.233, 6.305, 4.828], [11.534, 7.025, 0.644], [6.755, 1.79, 6.862], [5.259, 0.359, 1.063], [7.502, 1.239, 9.887], [5.079, 3.169, 10.786], [4.512, 1.899, 5.585], [8.056, 2.555, 3.196], [10.82, 10.933, 5.817], [4.269, 6.545, 7.166], [11.483, 8.442, 6.538], [0.192, 4.719, 0.783], [2.13, 10.109, 10.076], [6.296, 4.571, 3.17], [4.578, 2.594, 8.186], [11.193, 5.838, 6.743], [8.832, 4.975, 7.515], [3.064, 11.228, 5.579], [0.123, 7.182, 8.91], [7.641, 6.664, 9.444], [6.843, 6.537, 6.966], [9.674, 4.827, 4.906], [9.685, 0.532, 3.716], [10.11, 7.079, 3.418], [8.784, 4.944, 2.422], [4.246, 5.009, 9.179], [6.015, 7.088, 2.372], [5.602, 4.236, 6.439], [1.23, 5.883, 10.55], [6.167, 5.548, 11.248], [5.079, 7.394, 9.618], [0.421, 3.063, 10.64], [8.307, 8.444, 2.014], [10.862, 2.556, 1.045], [8.681, 10.415, 10.111], [10.648, 3.234, 6.769], [7.243, 0.119, 2.868], [7.749, 6.479, 4.254]], "Si": [[7.358, 11.222, 9.659], [5.368, 2.661, 6.762], [11.472, 10.005, 6.948], [4.139, 3.44, 9.496], [5.495, 5.865, 6.362], [10.067, 4.703, 6.468], [9.662, 8.563, 2.896], [6.988, 0.174, 6.674], [7.55, 3.869, 2.42], [5.773, 11.211, 2.426], [2.694, 11.482, 9.391], [4.487, 0.318, 5.146], [0.033, 8.637, 0.617], [8.135, 6.404, 7.92], [4.771, 11.151, 11.308], [6.286, 6.131, 3.633], [9.151, 5.826, 3.75], [6.439, 3.97, 11.135], [6.403, 6.945, 10.463], [10.936, 7.252, 7.474], [4.003, 6.532, 8.756], [6.744, 8.326, 1.619], [8.527, 1.08, 2.736], [10.278, 10.32, 9.914], [9.522, 10.978, 4.867]]}}, "run_times": ["melt and quench on the learned potential PET-MAD-S 1.6, 6 runs (100 to 103 atoms): 3,117 to 4,830 s each on 4 vCPUs (AMD EPYC, Intel Xeon).", "r²SCAN+rVV10 relaxation in VASP, 6 runs (100 to 103 atoms): 241 to 648 s each on 16 vCPUs (AMD EPYC, Intel Xeon).", "r²SCAN response to a field in VASP, 4 runs (100 to 103 atoms): 569 to 1,687 s each on 16 vCPUs (AMD EPYC, Intel Xeon).", "r²SCAN response to a field in VASP (again, by damped steps, as the Born charges had missed their sum rule), 3 runs (100 to 103 atoms): 1,011 to 1,129 s each on 16 vCPUs (Intel Xeon).", "r²SCAN+rVV10 force constants in VASP, 4 runs (100 to 103 atoms): 409 to 739 s each on 16 vCPUs (AMD EPYC, Intel Xeon).", "r²SCAN+rVV10 elastic constants in VASP, 6 runs (100 to 103 atoms): 703 to 1,034 s each on 16 vCPUs (AMD EPYC, Intel Xeon).", "HSE06 levels in VASP, 4 runs (100 to 103 atoms): 112 to 147 s each on 16 vCPUs (AMD EPYC, Intel Xeon).", "r²SCAN optical spectrum in VASP, 4 runs (100 to 103 atoms): 348 to 717 s each on 16 vCPUs (AMD EPYC, Intel Xeon)."]}